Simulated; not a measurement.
{"material": "amorphous SiO₂/largely crystalline HfO₂ with an oxide layer of 50% Sm and 50% Te", "family": "dipole layers between amorphous silica and largely crystalline hafnia", "design": {"dopant": "Sm", "codopant": "Te", "share": 50}, "added_cations_1e14_per_cm2": {"Sm": 3.63, "Te": 3.63}, "method": "Learned potentials made this structure. NEP89 quenched the two films, and PET-MAD relaxed them, and then, with every mass set to 25 u, melted the middle of the stack at 5000 K, held it at 3200 K for 4.5 ps, cooled it to 1400 K in 9 ps and then to 100 K, and relaxed it. r²SCAN in our DFT code at 500 eV (PAW, Γ point, dipole correction) then relaxed it for up to 12 steps, towards 0.12 eV/Å. Atoms tagged 0 stayed where the potentials put them, and those tagged 2 moved as one body. The undoped stacks' and crystalline oxides' values were calculated beforehand in our DFT code, with the same PAW files. A threshold shift is the vacuum step of a blank, which is the same stack with a layer of HfO₂, less this stack's. The learned potential is poor for open 4f shells, so it melted Y in place of Sm, and only the DFT relaxation tells the two apart. There Sm is trivalent, with its 4f electrons held in the core, so their levels are left out of the gap.", "check_against_measurements": "This method missed its check: for six elements, differences between mean shifts were 0.32 V off, where 0.25 was allowed and predicting no change gives 0.44. That supports a large change's direction, and not its size. The other quantities are unchecked. No measured shift was compared for Sm. No measured shift was compared for Te.", "limits": "There is no silicon channel, gate metal or fixed charge, and the layer was put at the interface by hand. The potentials have no explicit long-range electrostatics. PET-MAD's energies favour large dipoles more than r²SCAN's do, so it probably exaggerates differences between layers. The slab's free faces can set its gap. The melt's height is fixed by an assumed volume for each oxide, which the added thickness mostly repeats.", "note": "This is one small glass. Its step scatters from glass to glass by 0.6 to 1.2 V, depending on the layer, so only the mean of many is a prediction. A state's shares are as our DFT code divides it among the atoms, and another division would give other shares.", "caution": "Some of these results are doubtful; see the notes after them.", "zero_of_the_shifts": "The blank only adds HfO₂ to HfO₂, which should shift nothing, yet its vacuum step lies 0.26 ± 0.05 V from that of the stack with no layer, for an unknown cause. So the zero of these shifts is unsure by about that much, and those from the blank were mostly more negative than the measured ones.", "threshold_shift_of_all_cells_V": {"mean": -0.492, "standard_error": 0.078, "cells": 128, "mean_from_the_stack_with_no_layer": -0.228}, "r2SCAN": {"vacuum_step_hafnia_less_silica_eV": 0.409, "slab_gap_eV": 2.557, "highest_filled_state_shares": {"O": 0.95, "Si": 0.0, "Hf": 0.05, "Sm": 0.0, "Te": 0.0}, "lowest_empty_state_shares": {"O": 0.44, "Si": 0.01, "Hf": 0.01, "Sm": 0.03, "Te": 0.51}, "threshold_shift_V": -2.333, "largest_force_left_eV_per_angstrom": 0.112, "dopants": {"Sm": {"effective_coordination_number": 5.97, "oxygen_bond_angstrom": 2.339, "share_of_its_oxygens_on_Si": 0.11, "share_of_its_oxygens_on_Hf": 0.63}, "Te": {"effective_coordination_number": 3.06, "oxygen_bond_angstrom": 1.887, "share_of_its_oxygens_on_Si": 0.31, "share_of_its_oxygens_on_Hf": 0.31}}, "Si_O_Si_bridges": 45, "oxygens_on_one_Si": 6, "O_O_bonds": 0}, "structure_from_the_learned_potentials": {"cell_angstrom": [10.5, 10.5, 30.0], "elements": "O O O O O Si O Si O O O O Si O Si O Si O Si O O O O Si O Si Si Si O Si O O O Si O Si Si O Si Si O O Si O O Si O Si O O O O O O O Si Si O O O O Si O O O O O O Si O O Si O O O O Hf O Hf Hf Hf Hf O O O O O O O Hf O O O O O O Hf O Hf Hf O O O O O O Hf O O O O Hf O Hf O O O Hf O Hf O O O O Hf O O O O O Hf Hf Hf O O Hf Hf O O Hf O Hf Hf Hf O O O Sm Sm O O Te O Sm O O Te Te O Te O O O O Sm O", "tags": "1110100010101001100111111110100100011111110100100011001110100000010000101121112222212122212111212212111121221121212122222211221222121111121121121111111111111111111111", "positions_angstrom": [[3.359, 1.993, 9.852], [2.021, 7.759, 9.962], [5.856, 5.212, 11.641], [7.817, 4.798, 8.152], [0.472, 4.384, 12.38], [1.522, 1.25, 6.401], [5.402, 3.393, 7.895], [4.64, 0.647, 6.532], [7.046, 10.391, 12.712], [2.52, 8.545, 5.581], [4.013, 4.768, 9.902], [1.077, 5.396, 6.882], [4.33, 0.728, 9.584], [9.558, 6.74, 8.113], [8.636, 4.002, 6.995], [9.624, 0.953, 9.608], [3.756, 8.189, 12.413], [3.071, 0.876, 6.287], [10.462, 2.067, 8.754], [4.483, 9.602, 12.51], [2.134, 8.402, 12.423], [7.602, 6.597, 10.12], [5.093, 1.443, 13.467], [9.972, 5.372, 11.609], [1.327, 0.724, 11.114], [1.058, 8.062, 11.222], [5.536, 0.303, 12.348], [1.106, 8.886, 6.298], [6.199, 0.444, 16.066], [4.436, 5.568, 5.9], [0.708, 10.421, 5.838], [0.837, 2.906, 9.885], [4.964, 9.688, 5.898], [10.241, 6.297, 6.693], [1.336, 2.779, 5.795], [8.369, 0.503, 13.421], [4.32, 5.596, 11.237], [9.429, 0.815, 12.234], [2.025, 4.154, 12.87], [10.276, 0.289, 10.968], [4.286, 7.234, 11.206], [8.495, 5.457, 12.317], [2.011, 4.146, 6.428], [10.408, 9.177, 10.938], [1.316, 8.785, 7.925], [4.153, 4.334, 8.379], [2.436, 2.771, 12.15], [5.995, 3.208, 6.37], [0.04, 7.7, 5.915], [4.352, 5.691, 7.52], [0.211, 6.803, 11.724], [9.665, 5.029, 10.059], [7.597, 3.036, 6.265], [9.241, 5.176, 6.026], [3.319, 9.961, 9.697], [1.999, 2.146, 10.729], [7.171, 6.235, 11.677], [9.753, 3.099, 7.736], [6.732, 7.392, 12.703], [5.626, 4.54, 5.506], [3.855, 8.33, 7.82], [4.02, 8.399, 6.19], [4.667, 7.1, 5.454], [5.421, 1.825, 5.766], [1.115, 1.322, 7.946], [5.429, 0.753, 10.789], [2.792, 3.655, 7.781], [5.012, 0.698, 8.116], [2.661, 8.774, 8.842], [3.067, 4.83, 5.386], [3.115, 5.25, 12.273], [8.626, 5.834, 9.081], [4.018, 0.383, 18.976], [2.414, 5.614, 17.18], [2.23, 2.009, 24.613], [5.911, 5.5, 17.758], [3.972, 9.431, 20.47], [3.833, 5.354, 19.17], [7.48, 8.407, 24.186], [2.228, 5.82, 23.091], [0.48, 8.408, 24.189], [0.48, 3.156, 24.188], [7.48, 6.934, 22.798], [0.156, 2.825, 19.204], [0.479, 9.658, 22.604], [2.402, 3.099, 20.478], [0.48, 1.685, 22.798], [5.731, 7.262, 24.612], [0.48, 4.408, 22.606], [4.281, 4.53, 17.302], [9.228, 9.701, 24.559], [7.24, 10.348, 18.834], [7.398, 7.667, 19.009], [0.521, 7.956, 18.888], [9.229, 2.009, 24.612], [7.956, 4.654, 15.693], [3.98, 8.407, 24.189], [7.479, 1.684, 22.798], [5.82, 1.513, 19.273], [5.729, 5.82, 23.09], [8.796, 7.01, 17.08], [0.104, 5.436, 15.556], [5.617, 5.549, 20.966], [5.77, 0.22, 20.941], [2.229, 7.26, 24.614], [9.228, 0.322, 20.801], [5.728, 0.571, 23.088], [9.229, 7.26, 24.614], [8.04, 1.765, 14.339], [2.256, 8.304, 20.648], [3.977, 4.406, 22.607], [0.559, 9.488, 20.443], [7.479, 9.658, 22.602], [2.216, 6.77, 19.212], [3.978, 9.657, 22.605], [2.017, 5.687, 20.923], [2.227, 9.702, 24.562], [2.229, 0.572, 23.089], [0.48, 6.935, 22.799], [9.23, 0.572, 23.087], [5.729, 2.011, 24.613], [5.729, 4.452, 24.564], [2.291, 2.526, 17.307], [9.393, 5.534, 20.819], [7.479, 3.156, 24.189], [3.98, 1.684, 22.799], [9.274, 8.295, 20.649], [3.979, 6.933, 22.802], [7.477, 4.407, 22.605], [2.226, 4.451, 24.565], [7.718, 2.707, 16.104], [9.23, 5.821, 23.089], [5.543, 6.685, 19.37], [4.453, 2.928, 18.645], [5.662, 8.26, 20.759], [2.31, 1.608, 19.092], [4.31, 3.95, 20.609], [9.229, 4.45, 24.562], [2.248, 0.324, 20.952], [7.434, 9.285, 20.569], [5.73, 9.702, 24.562], [0.554, 4.284, 20.53], [9.376, 6.841, 19.258], [3.98, 3.156, 24.19], [9.272, 9.925, 16.999], [5.377, 3.022, 15.856], [4.317, 5.728, 15.579], [2.208, 6.368, 15.201], [0.681, 3.853, 17.128], [2.136, 4.284, 14.444], [4.03, 7.439, 13.853], [8.947, 6.244, 15.373], [5.833, 2.758, 20.757], [7.292, 8.954, 17.083], [0.434, 5.419, 18.797], [7.297, 2.323, 18.045], [4.7, 1.324, 15.371], [0.033, 9.966, 15.603], [3.971, 7.91, 18.849], [5.698, 6.47, 14.42], [0.8, 0.229, 18.816], [0.659, 8.229, 15.454], [9.573, 2.382, 16.65], [6.29, 7.831, 15.529], [9.253, 1.218, 18.684], [9.074, 9.781, 14.326]]}, "structure_after_r2SCAN": {"cell_angstrom": [10.5, 10.5, 30.0], "elements": "O O O O O Si O Si O O O O Si O Si O Si O Si O O O O Si O Si Si Si O Si O O O Si O Si Si O Si Si O O Si O O Si O Si O O O O O O O Si Si O O O O Si O O O O O O Si O O Si O O O O Hf O Hf Hf Hf Hf O O O O O O O Hf O O O O O O Hf O Hf Hf O O O O O O Hf O O O O Hf O Hf O O O Hf O Hf O O O O Hf O O O O O Hf Hf Hf O O Hf Hf O O Hf O Hf Hf Hf O O O Sm Sm O O Te O Sm O O Te Te O Te O O O O Sm O", "tags": "1110100010101001100111111110100100011111110100100011001110100000010000101121112222212122212111212212111121221121212122222211221222121111121121121111111111111111111111", "positions_angstrom": [[3.364, 1.996, 9.822], [2.022, 7.759, 9.954], [5.876, 5.191, 11.586], [7.817, 4.798, 8.152], [0.499, 4.384, 12.364], [1.522, 1.25, 6.401], [5.402, 3.393, 7.895], [4.64, 0.647, 6.532], [7.09, 10.383, 12.649], [2.52, 8.545, 5.581], [3.985, 4.75, 9.903], [1.077, 5.396, 6.882], [4.338, 0.729, 9.587], [9.558, 6.74, 8.113], [8.636, 4.002, 6.995], [9.637, 0.943, 9.596], [3.827, 8.176, 12.383], [3.071, 0.876, 6.287], [10.462, 2.067, 8.754], [4.522, 9.6, 12.441], [2.195, 8.373, 12.423], [7.604, 6.61, 10.084], [5.131, 1.427, 13.446], [9.992, 5.371, 11.601], [1.346, 0.73, 11.088], [1.089, 8.061, 11.242], [5.574, 0.31, 12.329], [1.106, 8.886, 6.298], [6.12, 0.319, 16.037], [4.436, 5.568, 5.9], [0.708, 10.421, 5.838], [0.844, 2.912, 9.868], [4.964, 9.688, 5.898], [10.241, 6.297, 6.693], [1.336, 2.779, 5.795], [8.391, 0.502, 13.39], [4.326, 5.574, 11.236], [9.457, 0.865, 12.214], [2.042, 4.126, 12.885], [10.292, 0.294, 10.968], [4.292, 7.208, 11.16], [8.503, 5.447, 12.276], [2.011, 4.146, 6.428], [10.442, 9.183, 10.973], [1.316, 8.785, 7.925], [4.153, 4.334, 8.379], [2.46, 2.772, 12.12], [5.995, 3.208, 6.37], [0.04, 7.7, 5.915], [4.352, 5.691, 7.52], [0.233, 6.802, 11.729], [9.682, 5.038, 10.044], [7.597, 3.036, 6.265], [9.241, 5.176, 6.026], [3.323, 9.962, 9.688], [2.011, 2.152, 10.708], [7.183, 6.229, 11.636], [9.753, 3.099, 7.736], [6.746, 7.402, 12.622], [5.626, 4.54, 5.506], [3.855, 8.33, 7.82], [4.02, 8.399, 6.19], [4.667, 7.1, 5.454], [5.421, 1.825, 5.766], [1.115, 1.322, 7.946], [5.448, 0.771, 10.768], [2.792, 3.655, 7.781], [5.012, 0.698, 8.116], [2.661, 8.774, 8.842], [3.067, 4.83, 5.386], [3.142, 5.239, 12.308], [8.626, 5.834, 9.081], [4.163, 0.366, 18.937], [2.587, 5.663, 17.121], [2.387, 1.944, 24.578], [6.048, 5.517, 17.676], [4.123, 9.401, 20.441], [3.98, 5.34, 19.126], [7.637, 8.342, 24.151], [2.385, 5.756, 23.056], [0.637, 8.343, 24.154], [0.637, 3.091, 24.153], [7.637, 6.869, 22.763], [0.403, 2.784, 19.121], [0.636, 9.593, 22.569], [2.573, 3.058, 20.438], [0.637, 1.62, 22.763], [5.888, 7.197, 24.577], [0.637, 4.343, 22.57], [4.437, 4.525, 17.27], [9.385, 9.636, 24.524], [7.365, 10.325, 18.836], [7.547, 7.612, 19.005], [0.664, 7.923, 18.868], [9.386, 1.944, 24.577], [8.063, 4.712, 15.606], [4.137, 8.342, 24.154], [7.636, 1.619, 22.763], [5.939, 1.472, 19.232], [5.886, 5.755, 23.055], [8.955, 6.99, 17.049], [0.188, 5.519, 15.432], [5.778, 5.49, 20.916], [5.908, 0.16, 20.902], [2.386, 7.195, 24.579], [9.403, 0.26, 20.78], [5.886, 0.506, 23.052], [9.386, 7.195, 24.578], [8.029, 1.741, 14.32], [2.414, 8.257, 20.616], [4.134, 4.341, 22.572], [0.707, 9.437, 20.415], [7.636, 9.592, 22.567], [2.368, 6.755, 19.181], [4.135, 9.592, 22.57], [2.19, 5.637, 20.882], [2.384, 9.637, 24.527], [2.386, 0.506, 23.054], [0.637, 6.87, 22.764], [9.387, 0.507, 23.052], [5.886, 1.946, 24.578], [5.886, 4.387, 24.529], [2.525, 2.453, 17.226], [9.562, 5.471, 20.773], [7.636, 3.091, 24.154], [4.137, 1.619, 22.764], [9.421, 8.241, 20.627], [4.136, 6.868, 22.767], [7.634, 4.342, 22.57], [2.384, 4.386, 24.53], [7.813, 2.773, 16.048], [9.387, 5.756, 23.054], [5.687, 6.653, 19.35], [4.644, 2.938, 18.59], [5.802, 8.202, 20.739], [2.427, 1.567, 19.064], [4.469, 3.916, 20.575], [9.386, 4.385, 24.526], [2.397, 0.281, 20.901], [7.57, 9.222, 20.556], [5.887, 9.637, 24.526], [0.749, 4.252, 20.492], [9.532, 6.792, 19.244], [4.137, 3.091, 24.154], [9.397, 9.942, 16.918], [5.49, 2.978, 15.796], [4.442, 5.595, 15.438], [2.313, 6.452, 15.112], [0.875, 3.84, 16.986], [2.14, 4.196, 14.459], [4.164, 7.434, 13.804], [9.032, 6.308, 15.32], [5.959, 2.691, 20.734], [7.365, 8.931, 17.043], [0.616, 5.389, 18.761], [7.376, 2.291, 17.933], [4.721, 1.323, 15.36], [0.115, 10.05, 15.511], [4.134, 7.904, 18.806], [5.793, 6.39, 14.345], [0.972, 0.161, 18.757], [0.776, 8.343, 15.348], [9.662, 2.393, 16.528], [6.379, 7.716, 15.46], [9.384, 1.191, 18.642], [9.136, 9.801, 14.275]]}, "notes_on_the_results": {"known_limit": "Where our DFT code holds a lanthanide's 4f shell in the core, it uses pslibrary's PAW files with an added f projector. That projector was set by agreement with VASP, so a repeat in VASP isn't wholly independent. "}, "run_times": ["melt and quench of 2 cells with the learned potential PET-MAD, 64 runs (166 atoms): 2,149 to 7,914 s each on 4 vCPUs (AMD EPYC, Intel Xeon).", "r²SCAN relaxation in our DFT code, 128 runs (166 atoms): 129 to 959 s each on 16 vCPUs (AMD EPYC, Intel Xeon).", "HSE06 single point in our DFT code, 4 runs (166 atoms): 522 to 1,186 s each on 16 vCPUs (AMD EPYC, Intel Xeon)."]}